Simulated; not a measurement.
{"formula": "Rb2CuAlP2", "space_group": "Ibam", "property": "Bader charges", "method": {"name": "r²SCAN+rVV10, with Bader's analysis of the density", "program": "our DFT code", "known_error": "In our tests on over 100 crystals, our DFT code's and VASP's mean charges of an element differed by 0.01 e in the median, and by about 0.3 e at most, in perchlorates, where our DFT code's match a calculation with all the electrons."}, "notes": ["A Bader charge is not an oxidation state: in a salt it's usually smaller, and in an alloy it also counts how the atoms share the space.", "Our own script averages the atoms' charges, and gives any maximum of the density on a bond between two like atoms of a non-metal or metalloid to those atoms."], "caution": "The crystal's structure or ground state is in some doubt; see the notes after the results.", "values": {"mean_charges_e": {"Rb": 0.71, "Cu": 0.24, "Al": 2.14, "P": -1.9}, "mean_basin_volumes_Å3": {"Rb": 27.1, "Cu": 14.4, "Al": 6.1, "P": 31.8}}, "structure": {"cell": {"a": 5.798, "b": 16.17, "c": 5.895}, "sites": [["Rb", "8j", 0.2311, 0.1757, 0], ["Cu", "4a", 0, 0, 0.25], ["Al", "4b", 0.5, 0, 0.25], ["P", "8j", 0.2379, 0.4178, 0]], "relaxed_in": "r²SCAN+rVV10", "starting_structure": "a calculated one from the Alexandria database"}, "ground_state": {"method": "r²SCAN+rVV10", "program": "our DFT code", "energy_above_hull_meV_per_atom": 58, "magnetic_order": "none"}, "notes_on_the_results": {"notes": ["The remaining notes are on the crystal's structure and ground state.", "The crystal's relaxation moved far from the starting structure.", "At its size, the gap in r²SCAN+rVV10 is typically 20 to 40% too narrow, by our tests, and can be under half the real one."]}, "run_times": {"this_property": ["Our DFT code, r²SCAN+rVV10 single point with Bader charges (12 atoms, 147 k-points): 40 s on 4 vCPUs (Intel Xeon)."]}}